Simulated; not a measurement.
{"formula": "Ba3SrPd", "space_group": "Pmn2_1", "property": "Bader charges", "method": {"name": "r²SCAN+rVV10, with Bader's analysis of the density", "program": "our DFT code", "known_error": "In our tests on over 100 crystals, our DFT code's and VASP's mean charges of an element differed by 0.01 e in the median, and by about 0.3 e at most, in perchlorates, where our DFT code's match a calculation with all the electrons."}, "notes": ["Sites are numbered by element in the order of the structure's list, and are given only where an element's atoms differ by 0.05 e or more.", "A Bader charge is not an oxidation state: in a salt it's usually smaller, and in an alloy it also counts how the atoms share the space.", "Our own script averages the atoms' charges, and gives any maximum of the density on a bond between two like atoms of a non-metal or metalloid to those atoms.", "The remaining notes are on the crystal's structure and ground state.", "r²SCAN+rVV10 can give a metal moments that are too large, or that the real one lacks, and can choose the wrong order."], "caution": "Some of these results are doubtful; see the notes after them.", "structure": {"cell": {"a": 8.919, "b": 7.744, "c": 7.389}, "sites": [["Ba", "2a", 0, 0.1705, 0], ["Ba", "4b", 0.2486, 0.3347, 0.49], ["Sr", "2a", 0, 0.8192, 0.4834], ["Pd", "2a", 0, 0.5021, 0.2388]], "relaxed_in": "r²SCAN+rVV10", "starting_structure": "a calculated one from the Alexandria database"}, "values": {"mean_charges_e": null}, "ground_state": {"method": "r²SCAN+rVV10", "program": "our DFT code", "energy_above_hull_meV_per_atom": 10, "magnetic_order": "ferromagnetic", "kind_of_order_is_decided_in_this_method": false}, "notes_on_the_results": {"notes": ["A run for this analysis departs from the ground state's: a moment differs by 0.31 μB. So one of the two isn't converged, or they are in different states. For that reason its figures, which follow, don't count as the crystal's values.", "Bader charges, in e, as each element's mean: Ba +0.69, Sr −0.11 and Pd −1.96.", "Where an element's atoms differ, their charges by site are: Ba1 +0.54 and Ba2 +0.76.", "The atoms' regions have mean volumes, in Å³, of: Ba 47.1, Sr 65.5 and Pd 48.3.", "The remaining notes are on the crystal's structure and ground state.", "The magnetic order is undecided, since no order with opposed spins was tried."]}, "run_times": {"this_property": ["Our DFT code, r²SCAN+rVV10 single point with Bader charges (10 atoms, 200 k-points, spin-polarised): 6.3 min on 16 vCPUs (AMD EPYC)."]}}